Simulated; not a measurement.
{"formula": "Cd4Be3Si3O12Te", "space_group": "P-43n", "property": "piezoelectric response", "method": {"name": "r²SCAN, from the Berry phases and stresses of strained cells, the Born charges and the vibrations at Γ, at 0 K", "program": "dft", "known_error": "In our tests of r²SCAN on three crystals like wurtzite, d₃₃ was 2 to 20% from the measured one, and a soft crystal's coefficients, or those whose electrons' and atoms' parts largely cancel, can be much further off."}, "notes": ["The coefficients are the independent ones of one domain, in Voigt's notation, with x along a and y in the plane of a and b. e is for a held strain, and d for a free crystal. Both change sign in the inverted crystal.", "The values leave out spin–orbit coupling.", "The remaining notes are on the crystal's structure and ground state.", "The gap in r²SCAN is typically 20 to 30% too narrow, by our tests.", "With spin–orbit coupling a gap in r²SCAN is usually too narrow, so it needn't be nearer the real one than the gap without."], "caution": "The crystal's structure or ground state is in some doubt; see the notes after the results.", "values": {"largest_longitudinal_e_C_per_m2": 0.23, "largest_longitudinal_d_pC_per_N": 2.2, "largest_shear_d_pC_per_N": 3.9, "size_of_hydrostatic_d_pC_per_N": 0.0, "largest_longitudinal_g_mV_m_per_N": 31.3, "largest_thickness_coupling_k2_percent": 0.4, "largest_shear_thickness_coupling_k2_percent": 1.1, "largest_clamped_film_e31f_C_per_m2": 0.23, "largest_harvesting_figure_GPa": 0.71, "e_C_per_m2": {"e14": 0.2}, "d_pC_per_N": {"d14": 3.9}, "elastic_constants_GPa": {"C11": 168, "C12": 98.5, "C44": 50.9}}, "structure": {"cell": {"a": 8.591}, "sites": [["Cd", "8e", 0.1857, 0.1857, 0.1857], ["Be", "6c", 0.25, 0.5, 0], ["Si", "6d", 0.25, 0, 0.5], ["O", "24i", 0.0626, 0.3538, 0.6464], ["Te", "2a", 0, 0, 0]], "relaxed_in": "r²SCAN", "starting_structure": "a calculated one from the Materials Project"}, "ground_state": {"method": "r²SCAN", "program": "dft", "energy_above_hull_meV_per_atom": 0, "magnetic_order": "none"}, "notes_on_the_results": {"notes": ["The longitudinal e is largest in size along [111], at +0.23 C/m². Of that, −0.10 comes from the electrons with the atoms held, and +0.33 from the atoms' shifts, to which the vibration at 913 cm⁻¹ (66% O and 33% Si, by kinetic energy) gives +0.18.", "A plate's most nearly longitudinal thickness vibration has a coupling k² of up to 0.4%, with the plate's normal along [111]. Along it, the static permittivity with the cell held is 8.0, and the stiffness against stretching is 190 GPa. A shear thickness vibration's k² is up to 1.1%, with the normal along [110]. Its motion is along (x, y, z) = (0.00, 0.00, 1.00), with an e of 0.20 C/m² in size and a stiffness at zero field of 50.9 GPa. The static permittivity along that normal is 8.0.", "In a film that its substrate holds in the plane, the transverse coefficient e₃₁,f, which is the charge on its faces for a stretch in the plane, is up to 0.23 C/m² in size, with the film's normal along (x, y, z) = (0.53, 0.53, 0.66). With that normal, e₃₁,f is −0.23 C/m² for a stretch along (x, y, z) = (0.71, −0.71, 0.00), against −0.20 for one across that. Of the −0.23, +0.10 comes from the electrons with the atoms held, and −0.33 from the atoms' shifts, to which the vibration at 913 cm⁻¹ (66% O and 33% Si, by kinetic energy) gives −0.18. The harvesting figure e₃₁,f²/ε is up to 0.71 GPa, with the normal along (x, y, z) = (0.53, 0.53, 0.66), where the film's relative permittivity is 8.1.", "In size, the largest longitudinal d is 2.2 pC/N, along [111]. The largest voltage coefficient g of a plate with electrodes on its faces, which is d over the free crystal's permittivity, both along its normal, is 31.3 mV m/N, along [111]. The largest shear coefficient of any cut is 3.9 pC/N in size, with the field along [001], and the shear in the plane normal to the field. The crystal isn't polar, so an equal pressure on all sides gives no polarisation.", "The remaining notes are on the crystal's structure and ground state.", "The ground state's band edges weren't searched for again with spin–orbit coupling, so its gap with that may be too wide."]}, "run_times": {"this_property": ["r²SCAN DFPT Γ-point phonons, permittivity and Born charges with their ground state (46 atoms, 3×3×3 k-mesh, further k-points of its own for the field's response): 4.6 min on 16 vCPUs (Intel Xeon).", "r²SCAN single point with Berry-phase polarisation, 2 runs (46 atoms, 3×3×3 k-mesh): 38 to 73 s each on 4 vCPUs (Intel Xeon).", "r²SCAN single point with Berry-phase polarisation (46 atoms, 3×3×3 k-mesh): 52 s on 16 vCPUs (Intel Xeon).", "Together these used 95 vCPU-minutes."]}}